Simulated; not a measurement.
{"formula": "RaMn2O4", "space_group": "P2_1/m", "property": "magnetic ground state among collinear orders", "method": {"name": "r²SCAN+U (U = 1.7 eV on Mn)", "program": "dft", "known_error": "On oxides and halides with a U in our tests, it told rightly whether a magnet has a net moment or is an antiferromagnet in 158 of 184, missed measured ordered moments by 0.3 μB on average, and gave an order to 10 of 11 that really have none."}, "notes": ["The moments are spins alone, and a site's is that within a sphere whose radius is about 0.4 of its atom's shortest bond.", "A label such as Mn1 counts that element's sites, in the structure's order.", "The values with spin–orbit coupling rest on a further run, with no atom moved and the spins started along c. All the others leave it out.", "Nearly all the compounds of Ra from which the hull is built are copies of like elements' compounds, so a missing competing phase is likelier than usual.", "In our tests on oxides, the gap in r²SCAN with a U missed measured ones by 0.5 eV on average, and was about as often too wide as too narrow."], "caution": "Some of these results are doubtful; see the notes after them.", "structure": {"cell": {"a": 5.701, "b": 4.722, "c": 7.693, "beta": 100.63}, "sites": [["Ra", "2e", 0.2257, 0.25, 0.4058], ["Mn", "2e", 0.3492, 0.25, 0.8874], ["Mn", "2e", 0.8463, 0.25, 0.8985], ["O", "2e", 0.0462, 0.25, 0.7175], ["O", "2e", 0.1429, 0.25, 0.0605], ["O", "2e", 0.5617, 0.25, 0.7165], ["O", "2e", 0.6375, 0.25, 0.0642]], "relaxed_in": "r²SCAN+U (U = 1.7 eV on Mn)", "starting_structure": "a guess, made by putting other elements into another crystal's structure, with its cell estimated from like compounds, by learned potentials and a fit to DFT's volumes"}, "values": {"magnetic_order": "antiferromagnetic", "kind_of_order_is_decided_in_this_method": true, "net_moment_μB_per_formula_unit": 0.0, "site_moments_μB": {"Mn1": [3.34, -3.34], "Mn2": [3.27, -3.27]}, "with_spin_orbit": {"sizes_of_spin_moments_μB": {"Mn": 3.3}}, "without_it_on_the_same_k_points": {"sizes_of_spin_moments_μB": {"Mn": 3.3}}, "list_of_orders": [{"order": "the ground state's order (spins opposed in all of the Mn1–Mn2 pairs at 2.83 Å, all at 2.89 Å, half of the Mn2–Mn2 pairs at 3.20 Å, all of the Mn1–Mn1 pairs at 4.75 Å, all of the Mn2–Mn2 pairs at 4.75 Å and half of the Mn1–Mn2 pairs at 6.38 Å)", "energy_meV_per_magnetic_atom": -66}, {"order": "spins opposed in all of the Mn1–Mn2 pairs at 2.83 Å, none at 2.89 Å, half of the Mn2–Mn2 pairs at 3.20 Å, all of the Mn1–Mn1 pairs at 4.75 Å, all of the Mn2–Mn2 pairs at 4.75 Å and half of the Mn1–Mn2 pairs at 6.38 Å", "energy_meV_per_magnetic_atom": -52}, {"order": "spins opposed in none of the Mn1–Mn2 pairs at 2.83 Å, all at 2.89 Å, half of the Mn2–Mn2 pairs at 3.20 Å, all of the Mn1–Mn1 pairs at 4.75 Å, all of the Mn2–Mn2 pairs at 4.75 Å and half of the Mn1–Mn2 pairs at 6.38 Å", "energy_meV_per_magnetic_atom": -47}, {"order": "parallel spins", "energy_meV_per_magnetic_atom": 0}]}, "ground_state": {"method": "r²SCAN+U", "program": "dft", "energy_above_hull_meV_per_atom": 22}, "notes_on_the_results": {"notes": ["By their coarse meshes of k-points, the list's energies can be several meV off.", "Spins are opposed in all of the Mn1–Mn2 pairs at 2.82 Å and in all at 2.88 Å. The spins form alternating (210) layers, 2.4 Å apart. The pairs that O bridges at over 140° are Mn–O–Mn at 4.72 Å (162 to 165°), all opposed.", "This is the lowest state found from 28 collinear starts. The list's distances and energies, per Mn, are from rougher runs with fewer k-points, on the structure relaxed from parallel spins. With the two compared states relaxed and with the full k-points, this state lies 68 meV per Mn below parallel spins. The list leaves out further states, from −41 up.", "The electrons with a U may settle in several states, and this is the lowest that a search found in this cell."]}}